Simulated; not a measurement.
{"formula": "Sr2Mn(BO3)2", "space_group": "C2/m", "property": "band gap", "method": {"name": "HSE06, without phonons or spin–orbit coupling", "program": "dft", "known_error": "We have no test on such salts of divalent manganese, and in our tests on ten ionic halides without moments, to which it gave 4 to 6 eV, HSE06 was 1.1 to 2.6 eV narrower than the measured band gap."}, "notes": ["Whether the gap is direct is judged in the zone of the magnetic cell, which is twice as large as the crystal's primitive cell and folds its bands.", "Excitations within a partly filled d shell can absorb light far below this gap.", "The remaining notes are on the crystal's structure and ground state.", "r²SCAN+U can choose the wrong magnetic order, or give one to a crystal that really has none."], "values": {"band_gap_eV": 4.81, "gap_type": "indirect, but nearly direct", "least_direct_gap_eV": 4.83, "sizes_of_the_largest_moments_within_atomic_spheres_μB": {"Mn": 4.26}}, "structure": {"cell": {"a": 9.175, "b": 5.186, "c": 6.234, "beta": 118.79}, "sites": [["Sr", "4i", 0.2074, 0, 0.6875], ["Mn", "2a", 0, 0, 0], ["B", "4i", 0.4449, 0, 0.2434], ["O", "4i", 0.2765, 0, 0.1573], ["O", "8j", 0.0322, 0.2708, 0.283]], "relaxed_in": "r²SCAN+U (U = 1.7 eV on Mn)", "starting_structure": "a calculated one from the Open Quantum Materials Database"}, "ground_state": {"method": "r²SCAN+U", "program": "dft", "energy_above_hull_meV_per_atom": 0, "band_gap_eV": 3.89, "magnetic_order": "antiferromagnetic"}, "run_times": {"this_property": ["HSE06 single point with band energies (22 atoms, 18 k-points, bands at 6 k-points, spin-polarised): 34 s on 16 vCPUs (AMD EPYC)."]}}